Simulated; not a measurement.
{"formula": "Fr2LiCmI6", "space_group": "Fm-3m", "property": "electric field gradients and quadrupole couplings", "method": {"name": "r²SCAN+rVV10", "program": "dft", "known_error": "In our tests on 74 crystals, none a known magnet or with a U, 83 quadrupole couplings lay typically 10% from the measured ones, but small ones can be far off, and in four salts with nearly degenerate d orbitals Fe's Mössbauer splittings were mostly 1.6 to 3 times too large."}, "notes": ["The gradients are for atoms at rest. Vzz is the tensor's principal value of largest size. A coupling is the size of eQVzz/h, for the isotope's tabulated quadrupole moment Q (Stone, IAEA, INDC(NDS)-0833, 2021).", "Spin–orbit coupling is left out, which can move the gradients at and beside Cm and I. In our tests it moved some heavy elements' by next to nothing, and Bi's in Bi₂Se₃ by over half.", "The gradients are those of the magnetic state, whose order, uneven filling of the orbitals or slight distortion can give a site a gradient or an asymmetry that the structure's symmetry forbids. Where it makes a site's atoms differ, the largest is given. An NQR line leaves out the hyperfine field of that order, which would split it.", "The remaining notes are on the crystal's structure and ground state.", "Nearly all the compounds of Cm and Fr from which the hull is built are copies of like elements' compounds, so a missing competing phase is likelier than usual.", "The gap of a halide in r²SCAN+rVV10 is typically 25 to 35% too narrow, by our tests.", "With spin–orbit coupling a gap in r²SCAN+rVV10 is usually too narrow, so it needn't be nearer the real one than the gap without.", "r²SCAN+rVV10 can choose the wrong magnetic order, or give one to a crystal that really has none."], "caution": "The crystal's structure or ground state is in some doubt; see the notes after the results.", "structure": {"cell": {"a": 11.983}, "sites": [["Fr", "8c", 0.25, 0.25, 0.25], ["Li", "4a", 0, 0, 0], ["Cm", "4b", 0.5, 0.5, 0.5], ["I", "24e", 0.2455, 0, 0]], "relaxed_in": "r²SCAN+rVV10", "starting_structure": "a guess, made by putting other elements into another crystal's structure, with its cell estimated from like compounds, by learned potentials and a fit to DFT's volumes"}, "values": {"sites": {"Fr": {"Vzz_1e21_V_per_m2": 0.0}, "Li": {"Vzz_1e21_V_per_m2": 0.0}, "Cm": {"Vzz_1e21_V_per_m2": null}, "I": {"Vzz_1e21_V_per_m2": 14.4, "asymmetry": 0.0, "Vzz_axis": "along ⟨100⟩ (along its bonds to Cm and Li)", "isotope": "127I", "quadrupole_coupling_size_MHz": 240, "highest_NQR_line_MHz": 71.9}}}, "ground_state": {"method": "r²SCAN+rVV10", "program": "dft", "energy_above_hull_meV_per_atom": 0, "magnetic_order": "antiferromagnetic", "kind_of_order_is_decided_in_this_method": false}, "notes_on_the_results": {"notes": ["In 10²¹ V/m², Vzz comes out as −0.01 (asymmetry 0.00) at Cm. That isn't given as a value, since the f shell may be partly filled, and this calculation can't be relied on for which of its orbitals are filled.", "Among the atoms of I, Vzz lies along 3 different directions.", "By Löwdin's projections, I's p orbital along the axis of Vzz holds 1.75 electrons, and the two across it 1.88 each on average. These counts move charge from anions to cations, so they compare only between sites with like neighbours, and to about 0.03 electron. In our tests an imbalance of under 0.2 electron followed the gradient poorly.", "The remaining notes are on the crystal's structure and ground state.", "The magnetic order is undecided, since the lowest states are too close to rank with confidence. The spins lie 8.5 Å or more apart and hardly couple, so they would be paramagnetic at all but the lowest temperatures.", "The ground state's band edges weren't searched for again with spin–orbit coupling, so its gap with that may be too wide."]}, "run_times": {"this_property": ["r²SCAN+rVV10 single point with electric field gradients (20 atoms, 64 k-points, spin-polarised): 37 s on 16 vCPUs (AMD EPYC).", "r²SCAN+rVV10 single point (20 atoms, 64 k-points, spin-polarised): 93 s on 16 vCPUs (Intel Xeon).", "Together these used 35 vCPU-minutes."]}}